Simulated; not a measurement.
{"formula": "IrAu5Zn6", "space_group": "C2/m", "property": "Mössbauer parameters", "of": {"nucleus": "193Ir"}, "method": {"name": "r²SCAN", "program": "dft", "known_error": "These runs use's own PAW data, which differ from the ground state's."}, "notes": ["Spin–orbit coupling is left out, which can move the gradients at and beside Ir and Au. In our tests it moved some heavy elements' by next to nothing, and Bi's in Bi₂Se₃ by over half."], "values": {"sites": {"Ir": {"isomer_shift_mm_per_s": -0.99, "quadrupole_splitting_mm_per_s": 0.77, "Vzz_1e21_V_per_m2": 4.85, "asymmetry": 0.42, "Vzz_axis": "at 57° to its shortest bond (to Zn)"}}}, "structure": {"cell": {"a": 14.219, "b": 5.749, "c": 4.642, "beta": 104.79}, "sites": [["Ir", "2a", 0, 0, 0], ["Au", "2b", 0, 0.5, 0], ["Au", "4i", 0.1732, 0, 0.7294], ["Au", "4i", 0.3334, 0, 0.2979], ["Zn", "4h", 0, 0.2338, 0.5], ["Zn", "8j", 0.1603, 0.2425, 0.2128]], "relaxed_in": "r²SCAN", "starting_structure": "a calculated one from the Alexandria database"}, "ground_state": {"method": "r²SCAN", "program": "dft", "energy_above_hull_meV_per_atom": 23, "magnetic_order": "none"}, "notes_on_the_results": {"notes": ["The parameters are for atoms at rest. Velocities are for the γ ray of 73 keV. The splitting has the sign of eQVzz, for the ground level's tabulated quadrupole moment Q of +751 mb (Stone, IAEA, INDC(NDS)-0833, 2021).", "At Ir, a coarser mesh of k-points changes the quadrupole splitting by 0.08 mm/s.", "By Löwdin's projections in the DFT code, Ir's d orbitals hold 8.58 electrons, and dxy + dx²−y² − (dxz + dyz)/2 − dz² is −0.10, with z along the axis of Vzz. These counts move charge from anions to cations, so they compare only between sites with like neighbours, and to about 0.03 electron. A positive imbalance makes Vzz more positive, but uneven p orbitals, which aren't counted, often outweigh it.", "The isomer shift is against Ir metal, from the density at the nucleus by a straight line that is fitted to the measured shifts of 7 sites. So few sites make the known error itself unsure, and five of them are complex ions, which we calculated in salts of our own choice."]}, "run_times": {"this_property": ["r²SCAN single point with electric field gradients (12 atoms, 1,125 k-points): 40 s on 16 vCPUs (Intel Xeon).", "r²SCAN single point with electric field gradients on a coarser k-mesh as a check (12 atoms, 540 k-points): 95 s on 4 vCPUs (Intel Xeon).", "r²SCAN single point (12 atoms, 540 k-points): 16 s on 16 vCPUs (AMD EPYC).", "Together these used 21 vCPU-minutes."]}}